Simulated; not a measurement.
{"formula": "Co(H3PO4)2(H2PO4)2", "space_group": "P-1", "property": "band gap", "method": {"name": "HSE06, without phonons or spin–orbit coupling", "program": "dft", "known_error": "In our tests on 44 magnetic insulators of 3d metals, HSE06 missed the measured gap, mostly an edge of absorption, by 0.7 eV on average, and was usually too wide."}, "notes": ["Excitations within a partly filled d shell can absorb light far below this gap.", "Coordinates of k are in the reciprocal axes of the conventional cell.", "The remaining notes are on the crystal's structure and ground state.", "r²SCAN+U+rVV10 can choose the wrong magnetic order, or give one to a crystal that really has none."], "caution": "The crystal's structure or ground state is in some doubt; see the notes after the results.", "values": {"band_gap_eV": 5.03, "gap_type": "direct", "valence_top_at": "zone-boundary point k = (0.5, −0.5, 0)", "conduction_bottom_at": "zone-boundary point k = (0.5, −0.5, 0)", "least_direct_gap_eV": 5.03, "sizes_of_the_largest_moments_within_atomic_spheres_μB": {"Co": 2.66}}, "structure": {"cell": {"a": 5.249, "b": 7.114, "c": 7.97, "alpha": 100.24, "beta": 97.46, "gamma": 92.47}, "sites": [["Co", "1a", 0, 0, 0], ["H", "2i", 0.0135, 0.6343, 0.7596], ["H", "2i", 0.2288, 0.1338, 0.5762], ["H", "2i", 0.3473, 0.3206, 0.9622], ["H", "2i", 0.3659, 0.9095, 0.2643], ["H", "2i", 0.3999, 0.4199, 0.3597], ["P", "2i", 0.0494, 0.3262, 0.7506], ["P", "2i", 0.433, 0.828, 0.7705], ["O", "2i", 0.0965, 0.495, 0.2762], ["O", "2i", 0.106, 0.2333, 0.5667], ["O", "2i", 0.107, 0.8119, 0.1734], ["O", "2i", 0.1617, 0.8189, 0.8164], ["O", "2i", 0.3073, 0.3972, 0.8683], ["O", "2i", 0.3512, 0.1662, 0.0825], ["O", "2i", 0.4443, 0.6503, 0.6244], ["O", "2i", 0.467, 0.0108, 0.6875]], "relaxed_in": "r²SCAN+U+rVV10 (U = 2.3 eV on Co)", "starting_structure": "a calculated one from the Materials Project"}, "ground_state": {"method": "r²SCAN+U+rVV10", "program": "dft", "energy_above_hull_meV_per_atom": 0, "band_gap_eV": 3.88, "magnetic_order": "ferromagnetic", "kind_of_order_is_decided_in_this_method": false}, "notes_on_the_results": {"notes": ["Both edges belong to the minority spin.", "The valence bands are as high at the zone-boundary point k = (0.5, 0.5, −0.5), to within 0.01 eV.", "The conduction bands are as low at the zone-boundary point k = (0, 0.5, 0), to within 0.01 eV.", "The remaining notes are on the crystal's structure and ground state.", "The magnetic order is undecided, since the lowest states are too close to rank with confidence."]}, "run_times": {"this_property": ["HSE06 single point with band energies (31 atoms, 24 k-points, bands at 6 k-points, spin-polarised): 1.9 min on 16 vCPUs (AMD EPYC)."]}}